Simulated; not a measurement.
{"formula": "CaPd2As2", "space_group": "P4/nmm", "property": "plasma frequency and Fermi velocity", "method": {"name": "r²SCAN", "program": "The DFT code and BoltzTraP2 26.3.1", "known_error": "In our tests on 28 metals, its plasma frequencies missed the measured ones by 13% in the median and were mostly too high, most of all in the magnets Fe and FeSn, at 1.7 and 2.6 times the measured."}, "notes": ["BoltzTraP2 interpolated the bands from 660 irreducible k-points. The sums over the Fermi surface are at 300 K, without spin–orbit coupling. The plasma frequency is Drude's, unscreened. All electrons are taken to have one mean free path λ, which isn't calculated. Correlations that make electrons heavier are left out."], "values": {"plasma_frequency_eV": 4.19, "rms_fermi_velocity_1e5_m_per_s": 5.81, "resistivity_times_mean_free_path_1e-16_ohm_m2": 17.5, "lowest_plasma_frequency_eV": 3.52, "highest_plasma_frequency_eV": 4.49, "resistivity_times_mean_free_path_along_best_axis_1e-16_ohm_m2": 14.8, "resistivity_times_mean_free_path_along_worst_axis_1e-16_ohm_m2": 27.5}, "structure": {"origin_choice": 2, "cell": {"a": 4.339, "c": 10.145}, "sites": [["Ca", "2c", 0.25, 0.25, 0.2483], ["Pd", "2a", 0.75, 0.25, 0], ["Pd", "2c", 0.25, 0.25, 0.6265], ["As", "2b", 0.75, 0.25, 0.5], ["As", "2c", 0.25, 0.25, 0.8661]], "relaxed_in": "r²SCAN", "starting_structure": "a calculated one from the Alexandria database"}, "ground_state": {"method": "r²SCAN", "program": "dft", "energy_above_hull_meV_per_atom": 35, "magnetic_order": "none"}, "notes_on_the_results": {"notes": ["The plasma frequency is 4.49 eV in the ab plane and 3.52 along c, with a root mean square of 4.19. On their own k-mesh, these sums have 0.38 states per eV and atom at the Fermi level.", "The resistivity times λ is 14.8 × 10⁻¹⁶ Ω m² in the ab plane and 27.5 along c, with a harmonic mean of 17.5.", "The remaining notes are on the crystal's structure and ground state.", "Another structure of this formula, one from the Materials Project in space group I4/mmm, lies 19 meV per atom below the crystal."]}, "run_times": {"this_property": ["r²SCAN single point with band energies (10 atoms, 256 k-points, bands at 50 k-points): 40 s on 4 vCPUs (Intel Xeon).", "r²SCAN single point with band energies, 6 runs (10 atoms, 256 k-points): from 17 s (bands at 126 k-points) to 43 s (bands at 660 k-points) on 16 vCPUs (Intel Xeon), summing to 2.8 min.", "BoltzTraP2, band interpolation and Boltzmann transport, 4 runs (10 atoms, 5 bands): from 5 s (50 irreducible k-points) to 8 s (660 irreducible k-points) on 4 vCPUs (Intel Xeon), summing to 24 s.", "Together these used 49 vCPU-minutes."]}}